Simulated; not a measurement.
{"pair": "Na–Cr", "atomic_numbers": [11, 24], "series": ["Short-range repulsion between Na and another atom", "Short-range repulsion between Cr and another atom"], "about": "The energy of two neutral atoms as they're pushed together, over that of the separate atoms in the same method. It sets how an ion scatters and slows in plasma etching, sputtering and implantation. Each value is that of the lowest electronic state found with the nuclei at rest. A real collision can be too fast to stay in that state, and can eject electrons, and in a solid the neighbours change the last few eV.", "method": "All-electron calculations in PySCF, spin-unrestricted, with scalar relativity (spin-free X2C), Gaussian nuclei, density fitting and no spin–orbit coupling. The basis is Dyall's uncontracted all-electron triple-zeta one, to which we added even-tempered diffuse functions, and d and f functions in its gaps. It has no counterpoise correction. Of the functionals, r²SCAN is the main one, and only ωB97M-V has a term for dispersion.", "search": "At each distance r²SCAN searched the spins and the numbers of filled σ, π, δ and φ orbitals, in the like double-zeta basis, with real orbitals and the symmetry C2v. It moved one electron at a time, tried the neighbouring distances' configurations and orbitals, and tried opposite spins on the two atoms. The other methods ranked up to twelve of its configurations within 2 eV of its lowest, in that basis. Its own lowest few and each of theirs were then run in the triple-zeta basis, where each method gives its lowest. They all start from r²SCAN's orbitals, so they can miss a state that it puts higher or lacks, as where Hartree–Fock would part the two spins further, or slide into another of the same symmetry. No solution's stability was tested, so one may be a saddle point, and too high. For each free atom, up to eight within 2 eV were run in every method. A d-block atom was also run from every high-spin filling of its s and d orbitals, and of their hybrids. Under about 100 eV, Hartree–Fock then made a like search of its own for the pair, and gives the lower of its two results. MP2 and CCSD(T) weren't run on that search's states.", "correlated_methods": "CCSD(T) is unrestricted MP2 in the triple-zeta basis, plus the difference between CCSD(T) and MP2 in the double-zeta one, without its highest empty orbitals. For the pair it's the lowest over the configurations that are lowest in r²SCAN, ωB97M-V or MP2. A run with an amplitude over 0.6 has broken down, and isn't counted, for the pair or for an atom. CCSD(T) also needs the same Hartree–Fock determinant in both bases. So under 100 eV it isn't given where a jump in the difference between their MP2 correlation energies suggests otherwise, as at about 0.2% of points. MP2 and CCSD(T) correlate all 35 electrons.", "formulas": "ZBL, Kr–C and Molière aren't calculations of this pair. They're the general screened Coulomb formulas that simulators of sputtering and implantation use, with the last two on Firsov's screening length, as in SDTrimSP's manual (Mutzke et al., report IPP 2019-02).", "numerical_checks": "A sample of 89 pairs was searched again, about twice as widely. Atoms with open d shells are the hardest to search, and there is one such atom in 39 of those pairs, and two in 14. Of the sample's 1845 distances, the second search was over 0.05 eV lower at 5 (at worst by 0.08 eV, for Mg–La at 2.2 Å, or 4% of its energy of 2.11 eV), and the first at 4 (at worst by 0.12 eV, for Br–Zr at 2 Å, or 7.1% of its energy of -1.67 eV). At 24 test geometries of 12 pairs, a much finer grid, exact integrals on the same density, and dropping fewer nearly dependent functions each moved r²SCAN's repulsion by at most 0.004 eV, and at most 0.7%.", "lab_check": "This sort of pair hasn't been checked against measurements, which we have only for pairs of noble gases. Pairs of noble gases missed our check against 26 curves of 14 pairs, which were fitted to the scattering of fast beams between 1954 and 1974, and mostly come from one review (Leonas, Sov. Phys. Usp. 15, 266 (1973)). At the middles of those curves, from 0.4 to 78 eV, r²SCAN's closest approach is off by a mean 5.4% (the mark was 5%, the signed mean is +3.7% and the worst 13%), CCSD(T)'s by 5.4% and the ZBL formula's by 9.7%. In its changes between pairs, of a mean 0.61 Å, r²SCAN is off by 21% (the mark was a third), with the right sign in 219 of the 222 over 0.1 Å.", "doubts": ["Some of these results are doubtful; see the notes after them."], "free_atoms_in_r²SCAN": {"Na": {"spin": 1, "highest_filled_level_eV": -3.11}, "Cr": {"spin": 6, "highest_filled_level_eV": -3.82}}, "energies_eV": [{"distance_Å": 0.15, "r²SCAN": 9247.5, "LDA": 9234.3, "PBE0": 9246.2, "ωB97M-V": 9249.4, "Hartree–Fock": 9255.2, "MP2": 9248.8, "CCSD(T)": 9249.3, "ZBL": 9083.5, "Kr–C": 9301.0, "Molière": 8916.7}, {"distance_Å": 0.2, "r²SCAN": 5272.1, "LDA": 5261.2, "PBE0": 5270.7, "ωB97M-V": 5273.2, "Hartree–Fock": 5276.6, "MP2": 5271.5, "CCSD(T)": 5272.0, "ZBL": 5259.6, "Kr–C": 5443.5, "Molière": 5248.1}, {"distance_Å": 0.25, "r²SCAN": 3301.1, "LDA": 3291.2, "PBE0": 3299.6, "ωB97M-V": 3301.8, "Hartree–Fock": 3304.3, "MP2": 3300.0, "CCSD(T)": 3300.4, "ZBL": 3305.3, "Kr–C": 3472.5, "Molière": 3390.1}, {"distance_Å": 0.3, "r²SCAN": 2231.8, "LDA": 2222.8, "PBE0": 2230.3, "ωB97M-V": 2232.4, "Hartree–Fock": 2234.9, "MP2": 2230.9, "CCSD(T)": 2231.2, "ZBL": 2194.2, "Kr–C": 2342.1, "Molière": 2333.8}, {"distance_Å": 0.35, "r²SCAN": 1570.8, "LDA": 1562.9, "PBE0": 1569.7, "ωB97M-V": 1571.3, "Hartree–Fock": 1575.7, "MP2": 1570.7, "CCSD(T)": 1571.1, "ZBL": 1516.6, "Kr–C": 1642.9, "Molière": 1681.6}, {"distance_Å": 0.4, "r²SCAN": 1091.2, "LDA": 1084.3, "PBE0": 1090.0, "ωB97M-V": 1091.0, "Hartree–Fock": 1094.9, "MP2": 1090.0, "CCSD(T)": 1090.4, "ZBL": 1081.8, "Kr–C": 1186.7, "Molière": 1253.0}, {"distance_Å": 0.45, "r²SCAN": 770.6, "LDA": 764.7, "PBE0": 769.5, "ωB97M-V": 770.3, "Hartree–Fock": 773.1, "MP2": 769.3, "CCSD(T)": 769.5, "ZBL": 791.6, "Kr–C": 877.2, "Molière": 957.3}, {"distance_Å": 0.5, "r²SCAN": 557.0, "LDA": 551.9, "PBE0": 556.3, "ωB97M-V": 556.8, "Hartree–Fock": 559.3, "MP2": 555.9, "CCSD(T)": 556.1, "ZBL": 591.6, "Kr–C": 660.8, "Molière": 745.4}, {"distance_Å": 0.6, "r²SCAN": 313.8, "LDA": 309.7, "PBE0": 313.3, "ωB97M-V": 313.6, "Hartree–Fock": 316.4, "MP2": 313.0, "CCSD(T)": 313.4, "ZBL": 347.3, "Kr–C": 392.5, "Molière": 470.7}, {"distance_Å": 0.7, "r²SCAN": 194.6, "LDA": 190.8, "PBE0": 194.3, "ωB97M-V": 194.2, "Hartree–Fock": 197.8, "MP2": 194.3, "CCSD(T)": 194.3, "ZBL": 214.7, "Kr–C": 244.6, "Molière": 308.4}, {"distance_Å": 0.8, "r²SCAN": 129.3, "LDA": 125.6, "PBE0": 128.9, "ωB97M-V": 128.7, "Hartree–Fock": 133.7, "MP2": 129.4, "CCSD(T)": 129.2, "ZBL": 137.9, "Kr–C": 158.2, "Molière": 207.2}, {"distance_Å": 0.9, "r²SCAN": 86.76, "LDA": 83.86, "PBE0": 86.73, "ωB97M-V": 86.59, "Hartree–Fock": 91.39, "MP2": 87.23, "CCSD(T)": 87.16, "ZBL": 91.22, "Kr–C": 105.4, "Molière": 141.7}, {"distance_Å": 1.0, "r²SCAN": 57.01, "LDA": 54.55, "PBE0": 57.0, "ωB97M-V": 56.86, "Hartree–Fock": 60.08, "MP2": 57.35, "CCSD(T)": 57.17, "ZBL": 61.78, "Kr–C": 71.93, "Molière": 98.18}, {"distance_Å": 1.1, "r²SCAN": 37.33, "LDA": 35.27, "PBE0": 37.35, "ωB97M-V": 37.16, "Hartree–Fock": 39.43, "MP2": 37.6, "CCSD(T)": 37.3, "ZBL": 42.67, "Kr–C": 50.0, "Molière": 68.75}, {"distance_Å": 1.2, "r²SCAN": 24.64, "LDA": 23.07, "PBE0": 24.64, "ωB97M-V": 24.46, "Hartree–Fock": 26.15, "MP2": 24.79, "CCSD(T)": 24.41, "ZBL": 29.97, "Kr–C": 35.28, "Molière": 48.55}, {"distance_Å": 1.3, "r²SCAN": 16.17, "LDA": 14.88, "PBE0": 16.21, "ωB97M-V": 15.96, "Hartree–Fock": 17.5, "MP2": 16.3, "CCSD(T)": 15.9, "ZBL": 21.37, "Kr–C": 25.19, "Molière": 34.53}, {"distance_Å": 1.4, "r²SCAN": 10.79, "LDA": 9.711, "PBE0": 10.85, "ωB97M-V": 10.55, "Hartree–Fock": 11.96, "MP2": 10.92, "CCSD(T)": 10.49, "ZBL": 15.44, "Kr–C": 18.17, "Molière": 24.7}, {"distance_Å": 1.5, "r²SCAN": 7.336, "LDA": 6.406, "PBE0": 7.393, "ωB97M-V": 7.061, "Hartree–Fock": 8.393, "MP2": 7.453, "CCSD(T)": 7.018, "ZBL": 11.3, "Kr–C": 13.21, "Molière": 17.76}, {"distance_Å": 1.6, "r²SCAN": 5.056, "LDA": 4.234, "PBE0": 5.101, "ωB97M-V": 4.75, "Hartree–Fock": 6.037, "MP2": 5.166, "CCSD(T)": 4.724, "ZBL": 8.358, "Kr–C": 9.668, "Molière": 12.83}, {"distance_Å": 1.8, "r²SCAN": 2.412, "LDA": 1.709, "PBE0": 2.423, "ωB97M-V": 2.053, "Hartree–Fock": 3.317, "MP2": 2.509, "CCSD(T)": 2.063, "ZBL": 4.721, "Kr–C": 5.26, "Molière": 6.771}, {"distance_Å": 2.0, "r²SCAN": 1.029, "LDA": 0.379, "PBE0": 1.008, "ωB97M-V": 0.637, "Hartree–Fock": 1.895, "MP2": 1.117, "CCSD(T)": 0.677, "ZBL": 2.767, "Kr–C": 2.908, "Molière": 3.618}, {"distance_Å": 2.2, "r²SCAN": 0.248, "LDA": -0.363, "PBE0": 0.204, "ωB97M-V": -0.156, "Hartree–Fock": 1.07, "MP2": 0.332, "CCSD(T)": -0.097, "ZBL": 1.673, "Kr–C": 1.627, "Molière": 1.952}, {"distance_Å": 2.4, "r²SCAN": -0.198, "LDA": -0.76, "PBE0": -0.252, "ωB97M-V": -0.589, "Hartree–Fock": 0.569, "MP2": -0.107, "CCSD(T)": -0.518, "ZBL": 1.039, "Kr–C": 0.919, "Molière": 1.063}, {"distance_Å": 2.6, "r²SCAN": -0.44, "LDA": -0.942, "PBE0": -0.491, "ωB97M-V": -0.792, "Hartree–Fock": 0.267, "MP2": -0.331, "CCSD(T)": -0.721, "ZBL": 0.659, "Kr–C": 0.523, "Molière": 0.582}], "closest_approach": {"about": "The turning point of a head-on collision with that energy in the centre-of-mass frame, by interpolating each method's energies.", "values": [{"energy_eV": 1, "distance_Å": {"r²SCAN": 2.006, "LDA": 1.891, "PBE0": 2.001, "ωB97M-V": 1.936, "Hartree–Fock": 2.223, "MP2": 2.023, "CCSD(T)": 1.941, "ZBL": 2.416, "Kr–C": 2.37, "Molière": 2.42}, "formulas'_errors_in_%_of_r²SCAN's_distance": {"ZBL": 20.5, "Kr–C": 18.2, "Molière": 20.7}, "of_the_methods_but_Hartree–Fock": {"spread_in_%_of_r²SCAN's_distance": 6.6, "against_ZBL": "all stop the atoms closer together"}}, {"energy_eV": 3, "distance_Å": {"r²SCAN": 1.742, "LDA": 1.681, "PBE0": 1.744, "ωB97M-V": 1.713, "Hartree–Fock": 1.835, "MP2": 1.751, "CCSD(T)": 1.713, "ZBL": 1.969, "Kr–C": 1.989, "Molière": 2.06}, "formulas'_errors_in_%_of_r²SCAN's_distance": {"ZBL": 13.0, "Kr–C": 14.2, "Molière": 18.3}, "of_the_methods_but_Hartree–Fock": {"spread_in_%_of_r²SCAN's_distance": 4.0, "against_ZBL": "all stop the atoms closer together"}}, {"energy_eV": 10, "distance_Å": {"r²SCAN": 1.419, "LDA": 1.393, "PBE0": 1.421, "ωB97M-V": 1.413, "Hartree–Fock": 1.45, "MP2": 1.423, "CCSD(T)": 1.412, "ZBL": 1.54, "Kr–C": 1.589, "Molière": 1.677}, "formulas'_errors_in_%_of_r²SCAN's_distance": {"ZBL": 8.5, "Kr–C": 12.0, "Molière": 18.2}, "of_the_methods_but_Hartree–Fock": {"spread_in_%_of_r²SCAN's_distance": 2.1, "against_ZBL": "all stop the atoms closer together"}}, {"energy_eV": 30, "distance_Å": {"r²SCAN": 1.153, "LDA": 1.138, "PBE0": 1.153, "ωB97M-V": 1.151, "Hartree–Fock": 1.166, "MP2": 1.154, "CCSD(T)": 1.151, "ZBL": 1.2, "Kr–C": 1.248, "Molière": 1.342}, "formulas'_errors_in_%_of_r²SCAN's_distance": {"ZBL": 4.1, "Kr–C": 8.3, "Molière": 16.4}, "of_the_methods_but_Hartree–Fock": {"spread_in_%_of_r²SCAN's_distance": 1.4, "against_ZBL": "all stop the atoms closer together"}}, {"energy_eV": 100, "distance_Å": {"r²SCAN": 0.865, "LDA": 0.857, "PBE0": 0.864, "ωB97M-V": 0.864, "Hartree–Fock": 0.877, "MP2": 0.866, "CCSD(T)": 0.865, "ZBL": 0.877, "Kr–C": 0.914, "Molière": 0.995}, "formulas'_errors_in_%_of_r²SCAN's_distance": {"ZBL": 1.4, "Kr–C": 5.6, "Molière": 15.1}, "of_the_methods_but_Hartree–Fock": {"spread_in_%_of_r²SCAN's_distance": 1.0, "against_ZBL": "all stop the atoms closer together"}}, {"energy_eV": 300, "distance_Å": {"r²SCAN": 0.609, "LDA": 0.606, "PBE0": 0.608, "ωB97M-V": 0.609, "Hartree–Fock": 0.61, "MP2": 0.608, "CCSD(T)": 0.608, "ZBL": 0.629, "Kr–C": 0.656, "Molière": 0.707}, "formulas'_errors_in_%_of_r²SCAN's_distance": {"ZBL": 3.4, "Kr–C": 7.7, "Molière": 16.1}, "of_the_methods_but_Hartree–Fock": {"spread_in_%_of_r²SCAN's_distance": 0.4, "against_ZBL": "all stop the atoms closer together"}}, {"energy_eV": 1000, "distance_Å": {"r²SCAN": 0.4123, "LDA": 0.4114, "PBE0": 0.4121, "ωB97M-V": 0.4123, "Hartree–Fock": 0.4128, "MP2": 0.4121, "CCSD(T)": 0.4122, "ZBL": 0.4122, "Kr–C": 0.4279, "Molière": 0.4416}, "formulas'_errors_in_%_of_r²SCAN's_distance": {"ZBL": 0.0, "Kr–C": 3.8, "Molière": 7.1}, "of_the_methods_but_Hartree–Fock": {"spread_in_%_of_r²SCAN's_distance": 0.2, "against_ZBL": "they disagree on the sign"}}, {"energy_eV": 3000, "distance_Å": {"r²SCAN": 0.2615, "LDA": 0.2611, "PBE0": 0.2615, "ωB97M-V": 0.2616, "Hartree–Fock": 0.2617, "MP2": 0.2615, "CCSD(T)": 0.2615, "ZBL": 0.2613, "Kr–C": 0.2679, "Molière": 0.2656}, "formulas'_errors_in_%_of_r²SCAN's_distance": {"ZBL": -0.1, "Kr–C": 2.4, "Molière": 1.6}, "of_the_methods_but_Hartree–Fock": {"spread_in_%_of_r²SCAN's_distance": 0.2, "against_ZBL": "they disagree on the sign"}}]}, "momentum_transfer_cross_section": {"about": "The classical scattering integral of 1 − cos θ over the impact area, at that energy in the centre-of-mass frame, by our own quadrature. A calculated curve counts only where it's positive, so the pair's attraction is left out. The nuclear stopping is the energy that the moving atom loses to one at rest, integrated over the impact area, and so is that area times half its loss in a head-on collision. It's for the elements' mean masses, and leaves out electronic stopping.", "values": [{"energy_eV": 100, "area_Å²": {"r²SCAN": 2.85, "LDA": 2.8, "PBE0": 2.85, "ωB97M-V": 2.85, "Hartree–Fock": 2.92, "MP2": 2.86, "CCSD(T)": 2.86, "ZBL": 2.96, "Kr–C": 3.21, "Molière": 3.79}, "formulas'_errors_in_%_of_r²SCAN's_area": {"ZBL": 3.6, "Kr–C": 12.6, "Molière": 32.8}, "nuclear_stopping": {"Na on Cr": {"energy_in_the_laboratory_eV": 144, "eV_Å²": {"r²SCAN": 175.0, "ZBL": 181.0}}, "Cr on Na": {"energy_in_the_laboratory_eV": 326, "eV_Å²": {"r²SCAN": 396.0, "ZBL": 410.0}}}}, {"energy_eV": 300, "area_Å²": {"r²SCAN": 1.51, "LDA": 1.49, "PBE0": 1.51, "ωB97M-V": 1.51, "Hartree–Fock": 1.53, "MP2": 1.51, "CCSD(T)": 1.51, "ZBL": 1.58, "Kr–C": 1.72, "Molière": 2.03}, "formulas'_errors_in_%_of_r²SCAN's_area": {"ZBL": 4.9, "Kr–C": 13.9, "Molière": 34.6}, "nuclear_stopping": {"Na on Cr": {"energy_in_the_laboratory_eV": 433, "eV_Å²": {"r²SCAN": 278.0, "ZBL": 291.0}}, "Cr on Na": {"energy_in_the_laboratory_eV": 979, "eV_Å²": {"r²SCAN": 628.0, "ZBL": 659.0}}}}, {"energy_eV": 1000, "area_Å²": {"r²SCAN": 0.693, "LDA": 0.689, "PBE0": 0.692, "ωB97M-V": 0.693, "Hartree–Fock": 0.695, "MP2": 0.692, "CCSD(T)": 0.693, "ZBL": 0.717, "Kr–C": 0.777, "Molière": 0.866}, "formulas'_errors_in_%_of_r²SCAN's_area": {"ZBL": 3.5, "Kr–C": 12.0, "Molière": 24.9}, "nuclear_stopping": {"Na on Cr": {"energy_in_the_laboratory_eV": 1442, "eV_Å²": {"r²SCAN": 425.0, "ZBL": 440.0}}, "Cr on Na": {"energy_in_the_laboratory_eV": 3262, "eV_Å²": {"r²SCAN": 961.0, "ZBL": 995.0}}}}, {"energy_eV": 3000, "area_Å²": {"r²SCAN": 0.313, "LDA": 0.312, "PBE0": 0.312, "ωB97M-V": 0.313, "Hartree–Fock": 0.313, "MP2": 0.312, "CCSD(T)": 0.313, "ZBL": 0.309, "Kr–C": 0.329, "Molière": 0.338}, "formulas'_errors_in_%_of_r²SCAN's_area": {"ZBL": -1.2, "Kr–C": 5.3, "Molière": 8.0}, "nuclear_stopping": {"Na on Cr": {"energy_in_the_laboratory_eV": 4326, "eV_Å²": {"r²SCAN": 575.0, "ZBL": 568.0}}, "Cr on Na": {"energy_in_the_laboratory_eV": 9785, "eV_Å²": {"r²SCAN": 1300.0, "ZBL": 1280.0}}}}]}, "electronic_states": {"about": "In r²SCAN. The screening is the energy as a share of the bare nuclei's repulsion. The spin is the excess of electrons with one spin over those with the other, or 2S. Where S² is well over S(S + 1), the determinant mixes several spin states, and its spin needn't be the true ground state's. Other methods' spins are given where their lowest configuration's differs. A dipole is positive if the second atom's end is. The next configuration's energy is over the lowest's, and is given only where one that was run lies within 1 eV. It has to differ in its numbers of σ, π, δ or φ electrons, or of doubly filled orbitals.", "values": [{"distance_Å": 0.15, "screening": 0.365, "electrons": "17 σ, 14 π, 4 δ", "spin": 3, "S²": 3.75, "highest_filled_level_eV": -5.74, "dipole_D": -0.86, "starts_tried": 9}, {"distance_Å": 0.2, "screening": 0.277, "electrons": "17 σ, 14 π, 4 δ", "spin": 3, "S²": 3.75, "highest_filled_level_eV": -5.35, "dipole_D": -0.44, "starts_tried": 11}, {"distance_Å": 0.25, "screening": 0.217, "electrons": "17 σ, 14 π, 4 δ", "spin": 3, "S²": 3.75, "highest_filled_level_eV": -4.79, "dipole_D": -0.1, "starts_tried": 11}, {"distance_Å": 0.3, "screening": 0.176, "electrons": "17 σ, 14 π, 4 δ", "spin": 3, "S²": 3.75, "highest_filled_level_eV": -4.47, "dipole_D": -0.03, "next_configuration_eV": 0.65, "starts_tried": 11}, {"distance_Å": 0.35, "screening": 0.145, "electrons": "17 σ, 14 π, 4 δ", "spin": 3, "S²": 3.76, "highest_filled_level_eV": -4.4, "dipole_D": 3.57, "next_configuration_eV": 0.97, "starts_tried": 12}, {"distance_Å": 0.4, "screening": 0.115, "electrons": "18 σ, 13 π, 4 δ", "spin": 1, "S²": 0.76, "highest_filled_level_eV": -3.86, "dipole_D": 3.22, "spin_in_other_methods": {"Hartree–Fock": 3}, "next_configuration_eV": 0.81, "starts_tried": 11}, {"distance_Å": 0.45, "screening": 0.0912, "electrons": "18 σ, 13 π, 4 δ", "spin": 1, "S²": 0.76, "highest_filled_level_eV": -4.22, "dipole_D": 3.06, "spin_in_other_methods": {"Hartree–Fock": 3}, "next_configuration_eV": 0.26, "starts_tried": 11}, {"distance_Å": 0.5, "screening": 0.0733, "electrons": "17 σ, 14 π, 4 δ", "spin": 3, "S²": 3.75, "highest_filled_level_eV": -4.54, "dipole_D": 2.81, "spin_in_other_methods": {"LDA": 1, "PBE0": 1, "ωB97M-V": 1, "CCSD(T)": 1}, "next_configuration_eV": 0.12, "starts_tried": 12}, {"distance_Å": 0.6, "screening": 0.0495, "electrons": "17 σ, 14 π, 4 δ", "spin": 3, "S²": 3.76, "highest_filled_level_eV": -4.68, "dipole_D": 1.96, "spin_in_other_methods": {"LDA": 1, "ωB97M-V": 1, "CCSD(T)": 1}, "next_configuration_eV": 0.39, "starts_tried": 13}, {"distance_Å": 0.7, "screening": 0.0358, "electrons": "17 σ, 14 π, 4 δ", "spin": 3, "S²": 3.76, "highest_filled_level_eV": -4.56, "dipole_D": 0.77, "spin_in_other_methods": {"LDA": 1, "ωB97M-V": 1, "MP2": 1, "CCSD(T)": 1}, "next_configuration_eV": 0.25, "starts_tried": 14}, {"distance_Å": 0.8, "screening": 0.0272, "electrons": "18 σ, 13 π, 4 δ", "spin": 1, "S²": 0.76, "highest_filled_level_eV": -4.29, "dipole_D": -0.26, "spin_in_other_methods": {"Hartree–Fock": 3}, "next_configuration_eV": 0.27, "starts_tried": 20}, {"distance_Å": 0.9, "screening": 0.0205, "electrons": "18 σ, 14 π, 3 δ", "spin": 3, "S²": 3.8, "highest_filled_level_eV": -4.24, "dipole_D": -1.4, "spin_in_other_methods": {"Hartree–Fock": 5}, "next_configuration_eV": 0.65, "starts_tried": 16}, {"distance_Å": 1.0, "screening": 0.015, "electrons": "18 σ, 14 π, 3 δ", "spin": 3, "S²": 3.81, "highest_filled_level_eV": -2.71, "dipole_D": -1.69, "spin_in_other_methods": {"Hartree–Fock": 5}, "next_configuration_eV": 0.95, "starts_tried": 18}, {"distance_Å": 1.1, "screening": 0.0108, "electrons": "18 σ, 14 π, 3 δ", "spin": 3, "S²": 3.81, "highest_filled_level_eV": -2.01, "dipole_D": -1.54, "spin_in_other_methods": {"Hartree–Fock": 5}, "next_configuration_eV": 0.51, "starts_tried": 26}, {"distance_Å": 1.2, "screening": 0.00778, "electrons": "19 σ, 14 π, 2 δ", "spin": 5, "S²": 8.83, "highest_filled_level_eV": -2.57, "dipole_D": -3.37, "next_configuration_eV": 0.2, "starts_tried": 16}, {"distance_Å": 1.3, "screening": 0.00553, "electrons": "19 σ, 14 π, 2 δ", "spin": 5, "S²": 8.87, "highest_filled_level_eV": -2.88, "dipole_D": -3.58, "next_configuration_eV": 0.89, "starts_tried": 16}, {"distance_Å": 1.4, "screening": 0.00397, "electrons": "19 σ, 14 π, 2 δ", "spin": 5, "S²": 8.9, "highest_filled_level_eV": -3.28, "dipole_D": -2.95, "starts_tried": 16}, {"distance_Å": 1.5, "screening": 0.00289, "electrons": "19 σ, 14 π, 2 δ", "spin": 5, "S²": 8.92, "highest_filled_level_eV": -3.64, "dipole_D": -2.41, "starts_tried": 16}, {"distance_Å": 1.6, "screening": 0.00213, "electrons": "19 σ, 14 π, 2 δ", "spin": 5, "S²": 8.93, "highest_filled_level_eV": -3.86, "dipole_D": -2.02, "starts_tried": 16}, {"distance_Å": 1.8, "screening": 0.00114, "electrons": "19 σ, 14 π, 2 δ", "spin": 5, "S²": 8.94, "highest_filled_level_eV": -3.67, "dipole_D": -1.62, "next_configuration_eV": 0.98, "starts_tried": 17}, {"distance_Å": 2.0, "screening": 0.000541, "electrons": "19 σ, 14 π, 2 δ", "spin": 5, "S²": 8.95, "highest_filled_level_eV": -3.57, "dipole_D": -1.55, "next_configuration_eV": 0.88, "starts_tried": 18}, {"distance_Å": 2.2, "screening": 0.000143, "electrons": "19 σ, 14 π, 2 δ", "spin": 5, "S²": 8.97, "highest_filled_level_eV": -3.51, "dipole_D": -1.59, "next_configuration_eV": 0.81, "starts_tried": 17}, {"distance_Å": 2.4, "screening": -0.000125, "electrons": "19 σ, 14 π, 2 δ", "spin": 5, "S²": 9.0, "highest_filled_level_eV": -3.47, "dipole_D": -1.68, "next_configuration_eV": 0.75, "starts_tried": 17}, {"distance_Å": 2.6, "screening": -0.000301, "electrons": "19 σ, 14 π, 2 δ", "spin": 5, "S²": 9.05, "highest_filled_level_eV": -3.45, "dipole_D": -1.81, "next_configuration_eV": 0.68, "starts_tried": 17}]}, "convergence_with_the_basis": [{"distance_Å": 0.25, "r²SCAN_eV": {"double_zeta": 3339.2, "triple_zeta": 3301.1, "quadruple_zeta": 3299.6}, "triple_over_quadruple_in_%": 0.0}, {"distance_Å": 0.6, "r²SCAN_eV": {"double_zeta": 319.0, "triple_zeta": 313.8, "quadruple_zeta": 313.3}, "triple_over_quadruple_in_%": 0.1}, {"distance_Å": 1.2, "r²SCAN_eV": {"double_zeta": 24.66, "triple_zeta": 24.64, "quadruple_zeta": 24.64}, "triple_over_quadruple_in_%": 0.0}, {"distance_Å": 1.8, "r²SCAN_eV": {"double_zeta": 2.337, "triple_zeta": 2.412, "quadruple_zeta": 2.414}, "triple_over_quadruple_in_%": -0.1}], "against_VASP": {"about": "How close VASP's PAW files can come. These are other runs than those above: r²SCAN without spin and with Fermi smearing of 0.3 eV, for the pair and its atoms, so that both codes treat spin and occupations alike. The values are free energies. VASP had its PBE-made files, a cubic box of 11 Å and the stated cutoff. Its error is against PySCF with all electrons, and includes those of its frozen cores, its overlapping spheres, its cutoff and its box, and that of PySCF's basis. The box's reached 3.5% in tests with Cs, at 3 eV. VASP's error is given as a percentage only where the all-electron repulsion is over 3 eV. A null is a run that didn't converge or finish, as VASP's may not where its spheres overlap far.", "values": [{"distance_Å": 0.7, "all_electrons_eV": 190.0, "VASP_eV": {"Na and Cr at 400 eV": -9.44, "Na_pv and Cr_pv at 400 eV": 166.7, "Na_sv_GW and Cr_sv_GW at 900 eV": 330.9}, "error_in_%": {"Na and Cr at 400 eV": -105.0, "Na_pv and Cr_pv at 400 eV": -12.3, "Na_sv_GW and Cr_sv_GW at 900 eV": 74.2}}, {"distance_Å": 0.8, "all_electrons_eV": 124.5, "VASP_eV": {"Na and Cr at 400 eV": -9.573, "Na_pv and Cr_pv at 400 eV": 89.12, "Na_sv_GW and Cr_sv_GW at 900 eV": 189.1}, "error_in_%": {"Na and Cr at 400 eV": -107.7, "Na_pv and Cr_pv at 400 eV": -28.4, "Na_sv_GW and Cr_sv_GW at 900 eV": 51.8}}, {"distance_Å": 0.9, "all_electrons_eV": 82.76, "VASP_eV": {"Na and Cr at 400 eV": -7.312, "Na_pv and Cr_pv at 400 eV": 48.39, "Na_sv_GW and Cr_sv_GW at 900 eV": 107.5}, "error_in_%": {"Na and Cr at 400 eV": -108.8, "Na_pv and Cr_pv at 400 eV": -41.5, "Na_sv_GW and Cr_sv_GW at 900 eV": 29.8}}, {"distance_Å": 1.0, "all_electrons_eV": 53.95, "VASP_eV": {"Na and Cr at 400 eV": -4.008, "Na_pv and Cr_pv at 400 eV": 28.27, "Na_sv_GW and Cr_sv_GW at 900 eV": 62.14}, "error_in_%": {"Na and Cr at 400 eV": -107.4, "Na_pv and Cr_pv at 400 eV": -47.6, "Na_sv_GW and Cr_sv_GW at 900 eV": 15.2}}, {"distance_Å": 1.1, "all_electrons_eV": 34.52, "VASP_eV": {"Na and Cr at 400 eV": -0.702, "Na_pv and Cr_pv at 400 eV": 18.5, "Na_sv_GW and Cr_sv_GW at 900 eV": 37.17}, "error_in_%": {"Na and Cr at 400 eV": -102.0, "Na_pv and Cr_pv at 400 eV": -46.4, "Na_sv_GW and Cr_sv_GW at 900 eV": 7.7}}, {"distance_Å": 1.2, "all_electrons_eV": 21.87, "VASP_eV": {"Na and Cr at 400 eV": 1.749, "Na_pv and Cr_pv at 400 eV": 13.56, "Na_sv_GW and Cr_sv_GW at 900 eV": 22.92}, "error_in_%": {"Na and Cr at 400 eV": -92.0, "Na_pv and Cr_pv at 400 eV": -38.0, "Na_sv_GW and Cr_sv_GW at 900 eV": 4.8}}, {"distance_Å": 1.3, "all_electrons_eV": 13.83, "VASP_eV": {"Na and Cr at 400 eV": 2.931, "Na_pv and Cr_pv at 400 eV": 10.51, "Na_sv_GW and Cr_sv_GW at 900 eV": 14.41}, "error_in_%": {"Na and Cr at 400 eV": -78.8, "Na_pv and Cr_pv at 400 eV": -24.0, "Na_sv_GW and Cr_sv_GW at 900 eV": 4.2}}, {"distance_Å": 1.4, "all_electrons_eV": 8.777, "VASP_eV": {"Na and Cr at 400 eV": 3.062, "Na_pv and Cr_pv at 400 eV": 7.997, "Na_sv_GW and Cr_sv_GW at 900 eV": 9.24}, "error_in_%": {"Na and Cr at 400 eV": -65.1, "Na_pv and Cr_pv at 400 eV": -8.9, "Na_sv_GW and Cr_sv_GW at 900 eV": 5.3}}, {"distance_Å": 1.5, "all_electrons_eV": 5.617, "VASP_eV": {"Na and Cr at 400 eV": 2.665, "Na_pv and Cr_pv at 400 eV": 5.78, "Na_sv_GW and Cr_sv_GW at 900 eV": 6.029}, "error_in_%": {"Na and Cr at 400 eV": -52.6, "Na_pv and Cr_pv at 400 eV": 2.9, "Na_sv_GW and Cr_sv_GW at 900 eV": 7.3}}, {"distance_Å": 1.6, "all_electrons_eV": 3.616, "VASP_eV": {"Na and Cr at 400 eV": 2.087, "Na_pv and Cr_pv at 400 eV": 3.918, "Na_sv_GW and Cr_sv_GW at 900 eV": 3.945}, "error_in_%": {"Na and Cr at 400 eV": -42.3, "Na_pv and Cr_pv at 400 eV": 8.4, "Na_sv_GW and Cr_sv_GW at 900 eV": 9.1}}, {"distance_Å": 1.8, "all_electrons_eV": 1.402, "VASP_eV": {"Na and Cr at 400 eV": 0.966, "Na_pv and Cr_pv at 400 eV": 1.53, "Na_sv_GW and Cr_sv_GW at 900 eV": 1.565}}, {"distance_Å": 2.0, "all_electrons_eV": 0.241, "VASP_eV": {"Na and Cr at 400 eV": 0.109, "Na_pv and Cr_pv at 400 eV": 0.309, "Na_sv_GW and Cr_sv_GW at 900 eV": 0.327}}]}, "notes_on_the_results": {"doubts": ["At 2, 2.2, 2.4, 2.6 Å a coupled-cluster amplitude is over 0.25, so one determinant describes the pair poorly, and MP2 and CCSD(T) are less sure there."]}, "run_times": ["a free atom's levels in PySCF, in r²SCAN and then Hartree–Fock, to choose its frozen core, 2 runs (1 atoms): 3 to 7 s each on 16 vCPUs (AMD EPYC).", "all-electron runs of a free atom in PySCF: a search of its configurations in r²SCAN, and then LDA, PBE0, ωB97M-V, Hartree–Fock, MP2 and CCSD(T), 2 runs (1 atoms): 11 to 78 s each on 16 vCPUs (AMD EPYC, Intel Xeon).", "all-electron runs of the pair at each distance in PySCF: a search of its configurations in r²SCAN, and then LDA, PBE0, ωB97M-V, Hartree–Fock, MP2 and CCSD(T) (2 atoms): 4,425 s on 16 vCPUs (AMD EPYC).", "a search of the pair's configurations, in all-electron Hartree–Fock in PySCF (2 atoms): 304 s on 16 vCPUs (AMD EPYC).", "all-electron runs of a free atom in PySCF, from each high-spin filling of its s and d orbitals: r²SCAN, LDA, PBE0, ωB97M-V, Hartree–Fock, MP2 and CCSD(T) (1 atoms): 167 s on 16 vCPUs (AMD EPYC).", "all-electron r²SCAN single points without spin in PySCF, of the pair and its atoms (2 atoms): 90 s on 16 vCPUs (AMD EPYC)."]}